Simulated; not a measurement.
{"material": "amorphous Ge₃₂S₄₈Te₂₀", "nominal_atomic_percent": {"Ge": 32.0, "S": 48.0, "Te": 20.0}, "how_its_cells_were_made": "A learned potential (a NEP) cooled 6 melts of about 100 atoms (starting temperature 1200 K) at 0.7 K/ps, under 0.3 GPa, and another, PET-MAD, annealed them. VASP, in r²SCAN+rVV10 without spin, then relaxed each glass's atoms and volume at 0 K. The melts were cooled under a load, which was chosen to bring six trial glasses near their measured densities. So fast a quench leaves more disorder than a real glass has, and the composition may really crystallise or unmix.", "cell": "Number 2 of 6. One cell's values scatter about the glass's.", "atoms_in_the_cell": {"Ge": 32, "S": 48, "Te": 20}, "structure": {"method": "A learned potential's quench, last relaxed in r²SCAN+rVV10 by our DFT code.", "cubic_cell_side_angstrom": 14.316, "positions_angstrom": {"Ge": [[8.0, 12.37, 2.3], [3.63, 13.79, 5.49], [7.18, 4.1, 9.25], [7.91, 4.08, 4.96], [6.17, 6.06, 13.57], [12.43, 4.63, 1.7], [0.4, 8.68, 14.25], [6.56, 12.2, 13.57], [7.12, 0.51, 4.61], [11.6, 6.88, 0.89], [6.14, 9.08, 12.32], [5.29, 11.85, 10.46], [11.53, 9.64, 8.58], [2.15, 11.32, 1.42], [1.23, 2.43, 0.6], [1.85, 4.24, 10.85], [1.64, 3.29, 2.96], [13.38, 12.35, 8.27], [6.1, 13.5, 7.66], [4.42, 5.19, 4.79], [4.17, 10.77, 7.31], [14.22, 2.73, 9.26], [4.47, 4.47, 8.28], [8.48, 0.55, 12.21], [2.88, 4.96, 13.11], [12.07, 11.91, 11.41], [9.52, 9.88, 2.8], [7.96, 3.24, 13.06], [11.38, 1.88, 11.21], [14.28, 0.96, 6.33], [3.83, 8.49, 0.39], [12.3, 8.25, 11.93]], "S": [[4.26, 3.54, 6.24], [2.96, 11.63, 5.64], [1.67, 2.01, 10.41], [6.46, 13.43, 1.08], [0.18, 7.86, 12.2], [13.97, 4.69, 10.28], [2.67, 13.47, 1.15], [9.75, 11.51, 1.21], [4.13, 10.35, 1.6], [12.99, 8.58, 1.39], [13.5, 10.18, 7.63], [1.92, 7.55, 1.06], [1.04, 10.78, 13.86], [10.57, 11.37, 9.73], [4.95, 5.14, 12.03], [7.73, 0.39, 6.76], [6.85, 2.52, 3.74], [6.17, 5.92, 8.43], [11.23, 6.6, 12.99], [8.41, 12.66, 12.45], [9.51, 0.79, 10.28], [9.47, 1.77, 13.83], [0.76, 13.57, 7.54], [10.67, 3.44, 2.22], [11.73, 7.78, 9.82], [0.55, 2.94, 7.09], [7.5, 7.35, 12.31], [6.29, 11.38, 6.98], [3.41, 11.52, 9.32], [6.54, 13.58, 9.79], [5.36, 7.05, 1.1], [7.44, 10.51, 3.42], [2.52, 5.28, 8.87], [11.75, 10.2, 12.84], [12.45, 1.48, 9.14], [6.54, 1.68, 12.32], [3.93, 8.74, 12.49], [5.33, 13.62, 4.04], [8.89, 13.92, 3.6], [6.56, 10.02, 10.36], [4.18, 0.28, 7.45], [6.97, 10.1, 14.1], [4.62, 12.48, 12.49], [3.69, 4.22, 2.84], [14.03, 12.21, 10.41], [5.36, 2.82, 9.51], [6.56, 5.86, 4.58], [7.41, 4.59, 0.4]], "Te": [[9.81, 6.01, 7.22], [11.29, 10.38, 4.66], [3.45, 2.4, 13.74], [11.8, 13.9, 12.97], [2.95, 7.35, 5.03], [13.64, 3.81, 13.84], [0.44, 14.22, 0.21], [12.73, 11.77, 2.24], [8.87, 3.34, 7.36], [10.44, 4.75, 4.54], [9.01, 4.53, 11.04], [1.59, 0.65, 4.2], [9.76, 9.09, 6.78], [9.23, 7.52, 1.84], [3.44, 8.29, 7.55], [14.11, 4.95, 3.71], [11.01, 13.13, 7.53], [0.68, 10.89, 3.5], [12.86, 0.2, 2.56], [11.83, 0.64, 5.46]]}}, "density": {"method": "The volume that VASP's r²SCAN+rVV10 gave after the learned potential's quench.", "known_error": "It was about 4% under the measured density in 32 chalcogenide glasses and films.", "g_per_cm3": 3.63}, "thermal_conductivity": {"method": "Calculated by the harmonic theory of Allen and Feldman, in r²SCAN+rVV10 without spin, by our plane-wave PAW DFT code. That relaxed the cell's atoms again at its volume, to 0.003 eV/Å, and found its force constants by perturbation theory, at 300 eV and Γ. They were interpolated to 4×4×4 wavevectors, with the long-ranged forces of the Born charges. A mode's diffusivity sums its couplings to the others by the heat flux, and we gave that sum's delta function a Gaussian's standard deviation of 0.5 meV, which is four spacings of the lower half of the modes. The modes have Bose–Einstein statistics, and the structure is frozen at every temperature. Anharmonicity, the long free paths of sound waves, any electrons' heat and a film's interfaces are left out.", "known_error": "It usually reads low, and it failed its check on changes. For about 35 chalcogenide glasses and films at room temperature, it gave a median of about 0.75 of the measured value, and 0.6 to 1.15 for eight in ten. Most bulk selenides read about 0.7, as did Ge₂Sb₂Te₅, the best-measured film, while one laboratory's films and two Te-rich glasses mostly read high. It followed the changes among bulk Ge–Ga–Se glasses, but among like tellurides it did worse than assuming none. Other temperatures are unchecked, and many such glasses soften or crystallise below 600 K.", "at_300_k_w_per_m_k": 0.171, "along_x_y_and_z_at_300_k_w_per_m_k": [0.152, 0.173, 0.187], "by_temperature_w_per_m_k": {"100 K": 0.142, "150 K": 0.156, "200 K": 0.164, "250 K": 0.168, "300 K": 0.171, "400 K": 0.174, "500 K": 0.175, "600 K": 0.176}}, "dielectric_response": {"method": "Perturbation theory in r²SCAN+rVV10 by our DFT code, on one shifted k-point, with the ions' part from the harmonic modes at Γ. One soft mode can dominate that part in a cell.", "known_error": "These weren't checked against measurements, and defect levels in a quenched cell's gap can inflate them. In 99 chalcogenide cells the electronic constant was a median 6% above that of a method in VASP, and the static one 9%. In this cell, the program warned that the k-points may be too few for this response.", "electronic_dielectric_constant": 7.32, "static_dielectric_constant": 12.4, "mean_born_charges_e": {"Ge": 2.59, "S": -1.62, "Te": -0.26}}, "run_times": ["r²SCAN+rVV10 relaxation, perturbation theory with a field and Allen–Feldman sums in our DFT code (100 atoms): 787 s on 16 vCPUs (AMD EPYC)."]}